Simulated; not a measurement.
{"formula": "Ca2PdAl3", "space_group": "P6_3/mmc", "property": "optical response and colour of a metal", "method": {"name": "r²SCAN", "program": "dft", "known_error": "In our tests on 21 metals, its reflectance near 633 nm missed the measured one by 4 percentage points in the median, but by 19 to 28 in copper, TiN and AuAl₂, and in an earlier test by 38 in VN."}, "notes": ["The spectrum is that of independent particles, without local fields or spin–orbit coupling. The free electrons' damping isn't calculated, but taken as 0.1 eV. The transitions between bands are smeared by 0.1 eV, and their lifetimes, which would smooth peaks and dips, are left out.", "A reflectance is a flat surface's at normal incidence, and the colour is that of its mirror reflection in daylight. They and ε are means over polarisations. The film is free-standing and has that mean ε, and the sunlight is AM1.5G. The sphere is far smaller than the wavelength, and a value for a range is a mean over photon energy. The dip is the lowest clear local minimum from 390 to 750 nm, and its place is only rough.", "The lowest plasmon is taken as the first energy at which ε₁ rises through zero with an ε₂ under 2, or under 5 if that zero is sharp. The strongest peak of energy loss can lie far higher. Over 8 eV ε₁ often grazes zero, so the plasmon can be many eV wide, and another zero could have counted. Its energy hasn't been tested against measurement."], "values": {"unscreened_plasma_energy_of_free_electrons_eV": 3.84, "least_unscreened_plasma_energy_over_polarisations_eV": 3.46, "polarisation_of_plasmon_and_onset": "across c", "lowest_plasmon_eV": 13.46, "interband_onset_eV": null, "reflectance_percent": {"450 nm": 58, "550 nm": 55, "633 nm": 57, "650 nm": 57}, "permittivity_at_633_nm": {"ε1": -5.3, "ε2": 17}, "dip_in_reflectance": {"wavelength_nm": 580, "reflectance_percent": 54}, "interband_ε2": {"0.5 eV": 33, "0.75 eV": 46, "1 eV": 31, "1.25 eV": 29, "1.5 eV": 27, "2 eV": 17, "3 eV": 9.4, "5 eV": 6.3}, "plasmonic_quality_−ε1/ε2_at_633_nm": 0.3, "colour_CIELAB": {"L*": 79, "a*": 1, "b*": -2, "C*": 2}, "sunlight_absorbed_by_an_opaque_piece_percent": 40, "daylight_through_a_10_nm_film_percent": 28, "width_of_hyperbolic_range_eV": 0.0, "absorption_of_a_small_sphere_in_water_um2_per_um3": {"400 to 700 nm": 19, "700 to 1350 nm": 5.5}, "mean_interband_ε2_from_800_to_2500_nm": 34}, "structure": {"cell": {"a": 5.593, "c": 8.895}, "sites": [["Ca", "4f", "1/3", "2/3", 0.0589], ["Pd", "2a", 0, 0, 0], ["Al", "6h", 0.8365, 0.673, 0.25]], "relaxed_in": "r²SCAN", "starting_structure": "a calculated one from the Alexandria database"}, "ground_state": {"method": "r²SCAN", "program": "dft", "energy_above_hull_meV_per_atom": 0, "magnetic_order": "none"}, "notes_on_the_results": {"notes": ["The free electrons' plasma energy is 3.84 eV (4.0 across c and 3.5 along c). The plasmon is given for light polarised across c, where the crystal conducts best. That polarisation's ε₁ first rises through zero at 0.94 eV, but with an ε₂ of 32 that is too damped to count as a plasmon. The lowest zero that is sharp, or has little loss, is the plasmon at 13.46 eV.", "Up to 8 eV, the mean ε₂ of the transitions between bands has a local peak of 46 at 0.7 eV. For light polarised across c, the ε₂ of the transitions between bands is already over 1 at 0.3 eV, the lowest energy that is looked at, so no onset is given. A clear window, in which it stays under 1 just above the plasmon, is looked for only where the plasmon lies under 5 eV.", "At 633 nm, by axis, ε is −8.8 + 20i across c and 1.8 + 12i along c. Depending on the polarisation, it reflects 63% across c and 43% along c, a contrast of 20 points.", "The absorption of a small sphere of it in water has no strong, clear peak between 0.5 and 5 eV, but rises to 84 μm² per μm³ by 5 eV. The sphere's plasmon needs ε₁ near −3.5 and a small ε₂.", "From 1.81 eV to 2.71 eV, ε₁ is negative for one polarisation and positive for another, and that is the widest of several such stretches. But to count as hyperbolic it has to be larger in size than ε₂ in both, and no such range is 0.05 eV wide. Within that stretch it comes nearest at 2.44 eV, where ε is −8.4 + 13i across c and 8.8 + 15i along c."]}, "run_times": {"this_property": ["r²SCAN single point with independent-particle optics (12 atoms, 320 k-points, 100 empty bands): 30 min on 4 vCPUs (AMD EPYC)."]}}